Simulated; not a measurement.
{"formula": "SiO2", "space_group": "Cmc2_1", "property": "electric field gradients and quadrupole couplings", "method": {"name": "r²SCAN", "program": "dft", "known_error": "In our tests on 74 crystals, 83 quadrupole couplings of various elements lay typically 10% from the measured ones, and within 25% four times in five, though small ones can be far off."}, "notes": ["The gradients are for atoms at rest. Vzz is the tensor's principal value of largest size. A coupling is the size of eQVzz/h, for the isotope's tabulated quadrupole moment Q (Stone, IAEA, INDC(NDS)-0833, 2021). A site's number counts its element's sites in the structure's order.", "The remaining notes are on the crystal's structure and ground state.", "The gap in r²SCAN is typically 20 to 30% too narrow, by our tests."], "caution": "The crystal's structure or ground state is in some doubt; see the notes after the results.", "structure": {"cell": {"a": 14.031, "b": 17.374, "c": 5.054}, "sites": [["Si", "4a", 0, 0.1218, 0], ["Si", "4a", 0, 0.2262, 0.5], ["Si", "8b", 0.2043, 0.0487, 0.0664], ["Si", "8b", 0.2061, 0.2887, 0.5673], ["O", "4a", 0, 0.1535, 0.6996], ["O", "4a", 0, 0.1945, 0.1996], ["O", "8b", 0.0925, 0.279, 0.5477], ["O", "8b", 0.0924, 0.0692, 0.0478], ["O", "8b", 0.2288, 0.0193, 0.3607], ["O", "8b", 0.2322, 0.3767, 0.4992], ["O", "8b", 0.2414, 0.2688, 0.8633]], "relaxed_in": "r²SCAN", "starting_structure": "a calculated one from the Materials Project"}, "values": {"sites": {"Si1": {"Vzz_1e21_V_per_m2": -0.55, "asymmetry": 0.76}, "Si2": {"Vzz_1e21_V_per_m2": -0.74, "asymmetry": 0.67}, "Si3": {"Vzz_1e21_V_per_m2": 0.78, "asymmetry": 0.24}, "Si4": {"Vzz_1e21_V_per_m2": -0.69, "asymmetry": 0.32}, "O1": {"Vzz_1e21_V_per_m2": 9.28, "asymmetry": 0.11, "Vzz_axis": "at 15° to its shortest bond (to Si)", "isotope": "17O", "quadrupole_coupling_size_MHz": 5.74, "highest_NQR_line_MHz": 1.72}, "O2": {"Vzz_1e21_V_per_m2": 9.31, "asymmetry": 0.09, "Vzz_axis": "at 15° to its shortest bond (to Si)", "isotope": "17O", "quadrupole_coupling_size_MHz": 5.76, "highest_NQR_line_MHz": 1.73}, "O3": {"Vzz_1e21_V_per_m2": 9.51, "asymmetry": 0.12, "Vzz_axis": "at 15° to its shortest bond (to Si)", "isotope": "17O", "quadrupole_coupling_size_MHz": 5.88, "highest_NQR_line_MHz": 1.76}, "O4": {"Vzz_1e21_V_per_m2": 9.62, "asymmetry": 0.06, "Vzz_axis": "towards a neighbouring Si", "isotope": "17O", "quadrupole_coupling_size_MHz": 5.96, "highest_NQR_line_MHz": 1.79}, "O5": {"Vzz_1e21_V_per_m2": 8.95, "asymmetry": 0.24, "Vzz_axis": "at 19° to its shortest bond (to Si)", "isotope": "17O", "quadrupole_coupling_size_MHz": 5.54, "highest_NQR_line_MHz": 1.64}, "O6": {"Vzz_1e21_V_per_m2": 9.36, "asymmetry": 0.14, "Vzz_axis": "at 16° to its shortest bond (to Si)", "isotope": "17O", "quadrupole_coupling_size_MHz": 5.79, "highest_NQR_line_MHz": 1.73}, "O7": {"Vzz_1e21_V_per_m2": 9.32, "asymmetry": 0.09, "Vzz_axis": "at 15° to its shortest bond (to Si)", "isotope": "17O", "quadrupole_coupling_size_MHz": 5.77, "highest_NQR_line_MHz": 1.73}}}, "ground_state": {"method": "r²SCAN", "program": "dft", "energy_above_hull_meV_per_atom": 13, "magnetic_order": "none"}, "notes_on_the_results": {"notes": ["By Löwdin's projections, O3's p orbital along the axis of Vzz holds 1.59 electrons, and the two across it 1.82 each on average; O4's p orbital along the axis of Vzz holds 1.60 electrons, and the two across it 1.82 each on average; O6's p orbital along the axis of Vzz holds 1.59 electrons, and the two across it 1.82 each on average. These counts move charge from anions to cations, so they compare only between sites with like neighbours, and to about 0.03 electron. In our tests such counts followed large changes of a gradient, but not always those of about 10%.", "The remaining notes are on the crystal's structure and ground state.", "The crystal lies 13 meV per atom above another structure of this formula, a measured one (COD 9005017) in space group P3_221."]}, "run_times": {"this_property": ["r²SCAN single point with electric field gradients (36 atoms, 72 k-points): 16 s on 16 vCPUs (AMD EPYC).", "r²SCAN single point (36 atoms, 72 k-points): 33 s on 16 vCPUs (AMD EPYC).", "Together these used 13 vCPU-minutes."]}}